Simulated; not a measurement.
{"formula": "CaF2", "space_group": "Fm-3m", "property": "thermal expansion", "method": {"name": "the quasi-harmonic approximation to first order (Grüneisen's relation), by finite displacements in r²SCAN", "program": "The DFT code for the forces and stresses, with our own scripts for the phonons and their sums", "known_error": "In our test of r²SCAN on 31 insulators without moments, mostly simple and all bonded in three dimensions, the mean coefficient near 300 K was typically 9% from the measured one, and nine in ten were within 20%."}, "notes": ["The phonons are frozen waves at 5 special wavevectors, in supercells of up to 12 atoms, with the crystal pulled and pushed by up to 0.8%.", "The modes and the stiffness are kept as at 0 K, so above 300 K a real crystal's coefficient usually rises further than these do.", "The full quasi-harmonic approximation, which lets the crystal soften as it swells, tends to overshoot in insulators. Here it takes each frequency as a straight line in the strain, which raised its value by 1 to 8% in our test on seven cubic crystals.", "In our test, a finer set of wavevectors typically moved the Grüneisen parameter of a group of modes by under 0.1, but by up to 0.4, and its mean frequency by up to 6%.", "Left out are defects, melting and other changes of phase, and any anharmonicity beyond the modes' shift with strain.", "A mean coefficient is over the directions, and at one temperature unless a range is named. The bulk moduli are Reuss's bound. Those at 0 and 300 K are the static lattice's at those temperatures' volumes, so they have only the softening that comes from swelling. The modes are grouped by frequency, and their Grüneisen parameters are weighted by heat capacity. Those, the thermal pressures and any compliances are at the volume of 0 K with zero-point motion, and the mean coefficient is the thermal pressure over three times the modulus there.", "The remaining notes are on the crystal's structure and ground state.", "The gap of a halide in r²SCAN is typically 25 to 35% too narrow, by our tests."], "caution": "The crystal's structure or ground state is in some doubt; see the notes after the results.", "structure": {"cell": {"a": 5.439}, "sites": [["Ca", "4a", 0, 0, 0], ["F", "8c", 0.25, 0.25, 0.25]], "relaxed_in": "r²SCAN", "starting_structure": "a measured one from the Crystallography Open Database"}, "values": {"mean_linear_expansion_at_300_K_1e-6_per_K": 18.4, "mean_linear_expansion_by_temperature_1e-6_per_K": {"100 K": 8.4, "200 K": 15.9, "300 K": 18.4, "400 K": 19.4, "500 K": 19.9, "700 K": 20, "1000 K": null, "1300 K": null}, "mean_linear_expansion_from_300_to_1000_K_1e-6_per_K": null, "fully_quasi_harmonic_expansion_at_300_K_1e-6_per_K": 20, "mean_gruneisen_parameter_at_300_K": 1.77, "mean_frequency_by_third_of_the_modes_cm-1": {"lowest": 163, "middle": 255, "highest": 347}, "gruneisen_parameter_by_third_of_the_modes": {"lowest": 1.8, "middle": 2.0, "highest": 1.5}, "part_of_mean_expansion_by_third_of_the_modes_1e-6_per_K": {"lowest": 6.6, "middle": 7.0, "highest": 4.8}, "thermal_pressure_at_300_K_MPa_per_K": 4.7, "zero_point_swelling_percent_of_volume": 1.11, "volume_at_300_K_Å3_per_atom": 13.69, "density_at_300_K_g_per_cm3": 3.16, "static_bulk_modulus_GPa": 90, "bulk_modulus_at_0_K_GPa": 86, "bulk_modulus_at_300_K_GPa": 83, "heat_capacity_at_constant_pressure_at_300_K_J_per_K_mol_atoms": 22.5, "specific_heat_at_300_K_J_per_g_K": 0.865}, "measured": ["The measured bulk modulus is 84.5 GPa, at 298 K, by ultrasonic pulse superposition, on a single crystal (Jones, thesis, 1976).", "The measured heat capacity is 22.9 J/(K·mol of atoms), at 300 K (quoted by Nath et al., arXiv:1603.06924, 2016).", "The measured linear thermal expansion is 18.85 × 10⁻⁶/K, at 273 K (quoted by Xiao et al., arXiv:2202.11041, 2022).", "The measured Grüneisen parameter is 1.83, from expansion, bulk modulus and heat capacity (assessed by Jones, thesis, 1976).", "Measured: Grüneisen parameter 1.7 (fluorite).", "Measured: Grüneisen parameter 1.7 (derived from expansion, compressibility and heat capacity).", "Measured: bulk modulus 86 GPa (from measured single-crystal elastic constants).", "Measured: bulk modulus 82.7 GPa (cubic, single crystal).", "Measured: bulk modulus 81 GPa (fluorite, isothermal, zero pressure).", "Measured: density 3.2 g/cm³ (fluorite, colorless).", "Measured: density 3.18 g/cm³ (natural).", "Measured: heat capacity 67.03 J/(mol K).", "Measured: heat capacity 66.6 J/(mol K).", "Measured: heat capacity 66.6 J/(mol K) (fluorite, 273 K).", "Measured: linear thermal expansion coefficient 19.5 10⁻⁶/K (fluorite, 273 to 373 K).", "Measured: linear thermal expansion coefficient 18.9 10⁻⁶/K (fluorite).", "Measured: linear thermal expansion coefficient 19 10⁻⁶/K (293 K).", "Measured: volume 13.50 Å³/atom (100 K, diffraction).", "Measured: volume 13.59 Å³/atom (diffraction).", "Measured: volume 13.58 Å³/atom (diffraction)."], "ground_state": {"method": "r²SCAN", "program": "dft", "energy_above_hull_meV_per_atom": 0, "magnetic_order": "none"}, "notes_on_the_results": {"notes": ["The wavevectors were chosen by the learned potentials PET-OMAD and PET-MAD, which give 20.1 and 12.0 × 10⁻⁶/K for the mean coefficient, on structures that the potentials relaxed and DFT didn't. In our tests such a set typically missed a denser one's mean coefficient by 1%, and one time in ten by 4%.", "By 1000 K its mean length has changed by over 1.7%, beyond which this first-order theory isn't trusted. At face value, and if the crystal stays solid, its mean coefficients in 10⁻⁶/K are 20.6 at 1000 K, 20.7 at 1300 K and an average of 20.1 from 300 to 1000 K, none of which is counted as a result.", "No mode at these wavevectors has a negative Grüneisen parameter.", "In DFT the crystal passes our test of stability at the wavevectors that give these numbers, near the volume that zero-point motion gives it. It is stable throughout the zone in the learned potentials PET-OMAD, PET-MAD and PET-OMat, on structures that the potentials relaxed and DFT didn't.", "A separate calculation of its harmonic spectrum, by frozen waves, found no imaginary mode at its own wavevectors.", "The remaining notes are on the crystal's structure and ground state.", "Only estimates put some other structures of this formula higher, so one may still be lower. They rest partly on a stored DFT result in the DFT code's r²SCAN+rVV10, shifted by a fit to the scale of the DFT code's r²SCAN, and partly on a structure that a learned potential relaxed, and DFT didn't."]}, "run_times": {"this_property": ["The learned potential PET-OMAD, relaxation, and quasi-harmonic phonons in supercells (3-atom unit cell): 33 s on 4 vCPUs (Intel Xeon).", "The learned potential PET-MAD, relaxation, and quasi-harmonic phonons in supercells (3-atom unit cell): 54 s on 4 vCPUs (Intel Xeon).", "The learned potential PET-OMat, relaxation, and quasi-harmonic phonons in supercells (3-atom unit cell): 33 s on 4 vCPUs (Intel Xeon).", "r²SCAN single point, 22 runs: from 1 s (3 atoms, 8×8×8 k-mesh) to 21 s (12 atoms, 72 k-points) on 4 vCPUs, summing to 4.7 min.", "r²SCAN single point, 2 runs (12 atoms, 60 k-points): 4 to 7 s each on 16 vCPUs (Intel Xeon).", "Together these used 30 vCPU-minutes."]}}